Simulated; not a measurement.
{"formula": "CaMn2Bi2", "space_group": "P-3m1", "property": "orbital make-up of the electronic states", "method": {"name": "r²SCAN+rVV10, with Löwdin's projections of the states", "program": "our DFT code", "known_error": "In our tests on 61 crystals, our DFT code and VASP agreed within 0.05 eV on a centre and 1 point on a share nine times in ten, but another choice of orbitals often changes a share by 10 to 60% of itself, and typically moves a centre by 0.1 eV, or by 0.3 for an early metal's d and 0.7 for a metal's p."}, "notes": ["Our DFT code projects the states on free atoms' orbitals, made orthogonal by Löwdin's method, and our own script averages over energy, so counts and shares are approximate.", "A shell's centre is the mean energy of the middle 80% of its filled states, over all its element's atoms, and its marks are the means around their 10% and 90% points. Its count includes its share of the bonds, so a formally empty shell has one too.", "Energies are from the valence-band top, and states are counted down to −12 eV, or −17 for Bi 6s and Bi 6p. A shell may have gaps between its marks, so its centre is a mean and needn't be a level. Weight in a distant band can pull a mark far out, and the centre too.", "The shares of the highest filled and the lowest empty state are means over any states that are degenerate with them. Those within 0.3 eV can differ, since a flatter band nearby can outweigh that state.", "The rest of the states lies in shells that aren't named, such as most elements' outer s, or in no orbital, as between the atoms. Most metals' empty p shells aren't projected on, so their neighbours' counts and shares take in part of that weight.", "The empty d shell of Ca is projected on for the shares, and not for the counts.", "The d shell of Ca is wide enough to take in part of the neighbours' states, so its weight in the filled states can be too high.", "These states are calculated without spin–orbit coupling, which would split Bi 6p, and could mix or swap the make-up of the band edges.", "The remaining notes are on the crystal's structure and ground state.", "The ground state's two gaps alone don't show whether spin–orbit coupling has inverted the bands.", "Without spin–orbit coupling, the gap in r²SCAN+rVV10 of a compound of Pb, Bi or Po can be far wider than the real one, as it is in PbTe and Bi₂Te₃.", "With spin–orbit coupling a gap in r²SCAN+rVV10 is usually too narrow, unless the bands are inverted, so it needn't be nearer the real one than the gap without.", "r²SCAN+rVV10 can choose the wrong magnetic order, or give one to a crystal that really has none."], "values": {"filled_shells": {"Mn 3d": {"electrons_per_atom": 5.4, "centre_eV": -3.9, "lower_mark_eV": -4.6, "upper_mark_eV": -2.1}, "Bi 6s": {"electrons_per_atom": 1.8, "centre_eV": -11.26, "lower_mark_eV": -11.6, "upper_mark_eV": -9.1}, "Bi 6p": {"electrons_per_atom": 4.6, "centre_eV": -2.67, "lower_mark_eV": -4.6, "upper_mark_eV": -1.2}}, "shares_within_0.3_eV_of_the_valence_band_top_percent": {"Bi 6p": 58, "Mn 3d": 29, "Ca 3d": 8, "the rest": 4}, "shares_within_0.3_eV_of_the_conduction_band_bottom_percent": {"Mn 3d": 61, "Ca 3d": 19, "Bi 6p": 2, "the rest": 19}, "shares_of_the_highest_filled_state_percent": {"Bi 6p": 59, "Mn 3d": 32, "Ca 3d": 6, "the rest": 3}, "shares_of_the_lowest_empty_state_percent": {"Mn 3d": 51, "Ca 3d": 29, "Bi 6p": 1, "the rest": 19}}, "structure": {"cell": {"a": 4.596, "c": 7.561}, "sites": [["Ca", "1a", 0, 0, 0], ["Mn", "2d", "1/3", "2/3", 0.3834], ["Bi", "2d", "1/3", "2/3", 0.7519]], "relaxed_in": "r²SCAN+rVV10", "starting_structure": "a calculated one from the Materials Project"}, "ground_state": {"method": "r²SCAN+rVV10", "program": "our DFT code", "energy_above_hull_meV_per_atom": 8, "magnetic_order": "antiferromagnetic"}, "run_times": {"this_property": ["Our DFT code, r²SCAN+rVV10 single point with density of states, 2 runs (5 atoms, 256 k-points, 1,568-point k-mesh for the density of states, spin-polarised): 23 to 29 s each on 16 vCPUs (AMD EPYC).", "Of these, the runs added for the analysis of the shells (methods run: r²SCAN+rVV10) used 7.7 vCPU-minutes.", "Of these, the runs added for the analysis of the band edges (methods run: r²SCAN+rVV10) used 6.1 vCPU-minutes.", "A calculation may also rest on runs that weren't added for it."]}}